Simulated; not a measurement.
{"formula": "BaSnV2O8", "space_group": "C2/m", "property": "band gap under pressure", "method": {"name": "r²SCAN, from cells of slightly less and more volume with the shape and atoms relaxed, at 0 K", "program": "dft", "known_error": "In our tests of r²SCAN on nine mostly stiff crystals without moments, the gap's dE/d ln V was on average 1.0 eV from the measured one and its dE/dP 7 meV per GPa, though a soft crystal's error per GPa can be many times that."}, "notes": ["The slopes leave out spin–orbit coupling, which can change them.", "The remaining notes are on the crystal's structure and ground state.", "In our tests on thirteen oxides of pentavalent V, the gap in r²SCAN was from 13% narrower than the measured one to 30% wider, and more often wider."], "caution": "Some of these results are doubtful; see the notes after them.", "structure": {"cell": {"a": 8.68, "b": 5.67, "c": 7.754, "beta": 93.83}, "sites": [["Ba", "2a", 0, 0, 0], ["Sn", "2c", 0, 0, 0.5], ["V", "4i", 0.3736, 0, 0.7109], ["O", "4i", 0.2324, 0, 0.55], ["O", "4i", 0.3087, 0, 0.9066], ["O", "8j", 0.0158, 0.2444, 0.3065]], "relaxed_in": "r²SCAN", "starting_structure": "a calculated one, made by putting other elements into a structure from the Materials Project or the Crystallography Open Database and relaxing it with the learned potential PET-OMat"}, "values": {"gap_slope_with_pressure_meV_per_GPa": 36.1, "gap_slope_with_log_volume_eV": -1.5, "least_direct_gap_slope_with_log_volume_eV": -0.8, "hydrostatic_bulk_modulus_GPa": 41.6}, "ground_state": {"method": "r²SCAN", "program": "dft", "energy_above_hull_meV_per_atom": 0, "band_gap_eV": 3.67, "band_gap_with_spin_orbit_eV": 3.67, "magnetic_order": "none"}, "notes_on_the_results": {"notes": ["With 2% less and more volume (steps of 0.02 in ln V), and the shape and atoms relaxed, the pressure changes by +0.84 and −0.83 GPa, which is a bulk modulus of 41.6 GPa. Each 1% of volume changes a by 0.69%, b by 0.05% and c by 0.22%, and the angles too.", "The r²SCAN gap changes by +29 meV when squeezed and by −31 meV when stretched, so dE/d ln V is −1.50 eV and dE/dP is 36.1 meV per GPa.", "The least direct gap changes by +15 meV when squeezed and by −17 meV when stretched, so its dE/d ln V is −0.80 eV and its dE/dP is 19.2 meV per GPa.", "A slope of under 1 eV in the volume is within the method's error, so even its sign is unsure."]}, "run_times": {"this_property": ["r²SCAN relaxation in a fixed cell, 7 runs (12 atoms, 196 k-points): from 11 s (2 steps) to 29 s (5 steps) on 16 vCPUs (AMD EPYC), summing to 2.3 min.", "r²SCAN single point with band energies, 3 runs (12 atoms, 48 k-points): from 16 s to 17 s (both of those: bands at 52 k-points) on 4 vCPUs (AMD EPYC), summing to 50 s.", "Together these used 40 vCPU-minutes."]}}